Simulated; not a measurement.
{"formula": "Rb3NaAu2Sb2", "space_group": "Pm", "property": "band gap", "method": {"name": "HSE06, without phonons or spin–orbit coupling, but for the values that name the coupling", "program": "dft", "known_error": "In our tests on 150 semiconductors to which it gave 1 to 4 eV, HSE06 missed the measured gap by 0.3 eV on average, and was up to about 1 eV too narrow in ionic ones."}, "notes": ["The change that spin–orbit coupling makes to the gap is from HSE06 made self-consistent with it.", "In our tests on 16 gaps under 4 eV, HSE06 with the coupling was 0.2 eV narrower than measured on average, and it can be 1 eV narrower in an ionic crystal.", "Coordinates of k are in the reciprocal axes of the conventional cell."], "structure": {"cell": {"a": 6.261, "b": 6.495, "c": 6.967, "beta": 107.13}, "sites": [["Rb", "1a", 0, 0, 0], ["Rb", "1a", 0.3713, 0, 0.6853], ["Rb", "1b", 0.0696, 0.5, 0.3126], ["Na", "1b", 0.7129, 0.5, 0.6291], ["Au", "2c", 0.5314, 0.2508, 0.1733], ["Sb", "1a", 0.7909, 0, 0.4424], ["Sb", "1b", 0.3089, 0.5, 0.8789]], "relaxed_in": "r²SCAN+rVV10", "starting_structure": "a calculated one from the Open Quantum Materials Database"}, "values": {"band_gap_eV": 1.27, "gap_type": "indirect", "valence_top_at": "zone-boundary point k = (0.5, 0, −0.5)", "conduction_bottom_at": "Γ", "least_direct_gap_eV": 1.35, "least_direct_gap_at": "Γ", "band_gap_with_spin_orbit_eV": 1.22, "least_direct_gap_with_spin_orbit_eV": 1.3}, "ground_state": {"method": "r²SCAN+rVV10", "program": "dft", "energy_above_hull_meV_per_atom": 27, "band_gap_eV": 1.03, "band_gap_with_spin_orbit_eV": 0.97, "magnetic_order": "none"}, "run_times": {"this_property": ["HSE06 single point with band energies, 2 runs (8 atoms): 12 s (20 k-points, bands at 1 k-point) and 31 s (60 k-points, bands at 5 k-points) on 16 vCPUs (Intel Xeon).", "HSE06+SOC single point with band energies (8 atoms, 20 k-points, bands at 1 k-point): 34 s on 16 vCPUs (AMD EPYC).", "Together these used 21 vCPU-minutes."]}}